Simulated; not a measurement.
{"formula": "YZrIn2", "space_group": "Pmmm", "property": "plasma frequency and Fermi velocity", "method": {"name": "r²SCAN", "program": "The DFT code and BoltzTraP2 26.3.1", "known_error": "In our tests on 28 metals, its plasma frequencies missed the measured ones by 13% in the median and were mostly too high, most of all in the magnets Fe and FeSn, at 1.7 and 2.6 times the measured."}, "notes": ["BoltzTraP2 interpolated the bands from 484 irreducible k-points. The sums over the Fermi surface are at 300 K, without spin–orbit coupling. The plasma frequency is Drude's, unscreened. All electrons are taken to have one mean free path λ, which isn't calculated. Correlations that make electrons heavier are left out.", "These are the figures of the magnetic order that is given, and can change much with that order.", "The remaining notes are on the crystal's structure and ground state.", "r²SCAN can give a metal moments that are too large, or that the real one lacks, and can choose the wrong order."], "caution": "The crystal's structure or ground state is in some doubt; see the notes after the results.", "structure": {"cell": {"a": 3.265, "b": 4.415, "c": 6.668}, "sites": [["Y", "1a", 0, 0, 0], ["Zr", "1c", 0, 0, 0.5], ["In", "2t", 0.5, 0.5, 0.2671]], "relaxed_in": "r²SCAN", "starting_structure": "a calculated one from the Alexandria database"}, "values": {"plasma_frequency_eV": 3.73, "rms_fermi_velocity_1e5_m_per_s": 5.02, "resistivity_times_mean_free_path_1e-16_ohm_m2": 19.6, "lowest_plasma_frequency_eV": 2.83, "highest_plasma_frequency_eV": 4.38, "resistivity_times_mean_free_path_along_best_axis_1e-16_ohm_m2": 13.9, "resistivity_times_mean_free_path_along_worst_axis_1e-16_ohm_m2": 32.9}, "ground_state": {"method": "r²SCAN", "program": "dft", "energy_above_hull_meV_per_atom": 43, "magnetic_order": "antiferromagnetic", "kind_of_order_is_decided_in_this_method": false}, "notes_on_the_results": {"notes": ["The plasma frequency is 4.38 eV along a, 3.81 along c and 2.83 along b, with a root mean square of 3.73. On their own k-mesh, these sums have 0.51 states per eV and atom at the Fermi level.", "The resistivity times λ is 13.9 × 10⁻¹⁶ Ω m² along a, 19.9 along c and 32.9 along b, with a harmonic mean of 19.6.", "The remaining notes are on the crystal's structure and ground state.", "The magnetic order is undecided, since the lowest states are too close to rank with confidence."]}, "run_times": {"this_property": ["r²SCAN single point with band energies, 5 runs (8 atoms, 1,152 k-points, spin-polarised): from 19 s (bands at 84 k-points) to 37 s (bands at 484 k-points) on 16 vCPUs, summing to 2.3 min.", "BoltzTraP2, band interpolation and Boltzmann transport, 3 runs (8 atoms, 12 bands): from 8 s (484 irreducible k-points) to 10 s (192 irreducible k-points) on 4 vCPUs (AMD EPYC), summing to 27 s.", "Together these used 39 vCPU-minutes."]}}